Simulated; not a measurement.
{"formula": "Cu2B2SeS3", "space_group": "C2", "property": "doping limits", "method": {"name": "r²SCAN supercells of the charged native defects, at one k-point, corrected for their size, and set against HSE06's band edges", "program": "VASP 6.6.1, with our DFT code for the band edges and the permittivity, and pydefect 0.10.1 for the correction", "known_error": "Where two crystals' limits differed by 0.75 eV or more, the one with the lower value had reached the higher measured carrier density in 26 of 26 p-type pairs, mostly against three oxides, and 36 of 47 n-type ones, and in wide gaps the limits can be too hopeful by 0.7 eV or more."}, "notes": ["The limits are from vacancies of Cu, B, Se and S; interstitial Cu, B, Se and S; the antisites S on Cu, S on B, Se on Cu, Se on B, Cu on S, Cu on Se, B on S, B on Se and B on Cu. Net charges are in brackets, with any spin. With its electrons paired, each is taken at its usual charges, or, if it has none, at growing charges of both signs, up to one that is too great for it, and beyond 4 only as far as its ions' full charges lead. Unpaired electrons are tried where one of those states has a level for them. A listed state needn't be the defect's stable one anywhere in the gap, and at a high charge may include carriers that the host traps beside it. The supercell has 64 atoms, and its images lie 10.2 Å apart. There, at one mean-value k-point, away from Γ, VASP relaxed 103 defect structures with PBEsol, and then, with r²SCAN, each defect's best at each charge that it held. A relaxation stops, often at its first step in the second functional, once it is predicted to gain under 4 meV more in the first or 8 meV in the second, and that gain is counted. One that runs out of steps may have up to 50 meV left. The size correction (after Kumagai and Oba) uses a static permittivity of 9.2 to 9.5 by axis.", "A limit is the Fermi level at which the first of these native defects costs nothing, and says nothing of whether a dopant dissolves or is shallow.", "The remaining notes are on the crystal's structure and ground state.", "r²SCAN puts Cu's and Ag's filled d levels too high, so such a compound's gap is typically 0.6 to 1.1 eV too narrow, and can close."], "structure": {"cell": {"a": 10.436, "b": 5.014, "c": 5.116, "beta": 118.37}, "sites": [["Cu", "4c", 0.1335, 0, 0.8728], ["B", "4c", 0.1283, 0.5226, 0.3879], ["Se", "2a", 0, 0.3104, 0], ["S", "2b", 0, 0.7168, 0.5], ["S", "4c", 0.2499, 0.7674, 0.3059]], "relaxed_in": "r²SCAN", "starting_structure": "a calculated one from the Open Quantum Materials Database"}, "values": {"host_band_gap_eV": 2.57, "p_type_limit_above_valence_band_eV": -0.68, "n_type_limit_below_conduction_band_eV": 1.7, "growth_for_these_limits": "the best for each doping"}, "ground_state": {"method": "r²SCAN", "program": "our DFT code", "energy_above_hull_meV_per_atom": 21, "magnetic_order": "none"}, "notes_on_the_results": {"notes": ["Aligned by the mean electrostatic potential, HSE06's valence-band top lies 0.67 eV below r²SCAN's, and its conduction-band bottom 0.08 eV above r²SCAN's, whose gap is 1.82 eV with the supercell's settings. HSE06 can make a gap this wide too narrow, and both limits too hopeful. In our tests the limits were up to 0.7 eV too hopeful in main-group oxides and nitrides, and the gaps fell shortest in salts, while those of titanates and a tantalate were about right. The chemical potentials are bounded by the crystal's competing phases, calculated in our DFT code with r²SCAN at 0 K. Any lower form of its own formula is ignored. These energies put the crystal 21 meV per atom above its competing phases of other formulas, which is within the functional's error, so it is taken as level with them, which narrows the chemical potentials' range or fixes them.", "p-type limit: −0.68 eV, counted from the valence-band top into the gap, and so inside the band. Only with the Fermi level there would the Se vacancy (2+) cost nothing. In a gap this wide, the error in that edge leaves it open whether p-type doping is hindered. This is with chemical potentials, counted from the elements at 0 K, of −0.24 eV for Cu, −0.38 eV for B, −0.17 eV for Se and −0.58 eV for S, in equilibrium with solid BS from our own calculations, solid CuBS₂ from the Materials Project, solid Cu₃BSe₄ from Alexandria and solid B₂S₃ from our own calculations. The limit depends on how stable solid BS, solid Cu₃BSe₄ and solid B₂S₃ really are, for which only a predicted structure was used.", "In that growth, with the Fermi level at the valence-band top, the formation energies, in the order in which the donors would pin it, are 1.37 eV for the Se vacancy (2+), 1.51 eV for the S vacancy (2+), 1.65 eV for B on Cu (2+), 3.26 eV for interstitial B (3+), 4.93 eV for S on B (3+), 1.77 eV for interstitial Cu (+), 1.97 eV for Cu on S (+), 3.97 eV for interstitial B (2+, spin 1/2), 2.11 eV for Cu on Se (+), 4.57 eV for S on B (2+, spin 1/2), 2.33 eV for the Se vacancy (+, spin 1/2), 2.44 eV for the S vacancy (+, spin 1/2), 2.50 eV for B on Cu (+, spin 1/2), 2.87 eV for Se on Cu (+), 2.90 eV for Se on B (+), 3.17 eV for S on Cu (+), 3.45 eV for S on B (+), 3.83 eV for B on S (+) and 3.96 eV for B on Se (+). Where a defect costs more at a greater charge, by these energies it never takes that charge with the Fermi level in the gap. Around the Se vacancy (2+), its 2 nearest B (at first 2.08 Å away) move about 0.6 Å outwards, and its 2 nearest Cu (at first 2.38 Å away) move about 0.3 Å outwards.", "n-type limit: 1.70 eV, counted from the conduction-band bottom into the gap. With the Fermi level there, the Cu vacancy (−) costs nothing. This is with chemical potentials, counted from the elements at 0 K, of −0.17 eV for Cu, −0.30 eV for B, −0.25 eV for Se and −0.66 eV for S, in equilibrium with solid BS from our own calculations, solid CuBS₂ from the Materials Project, solid Cu₃BSe₄ from Alexandria and solid CuB₄S₂ from our own calculations. The limit depends on how stable solid BS and solid CuB₄S₂ really are, for which only a predicted structure was used.", "In that growth, with the Fermi level at the conduction-band bottom, the formation energies, in the order in which the acceptors would pin it, are −1.70 eV for the Cu vacancy (−), −2.62 eV for the B vacancy (3−), −1.01 eV for the B vacancy (2−, spin 1/2), 0.15 eV for B on Se (3−), 0.56 eV for B on S (3−), 0.56 eV for the Se vacancy (2−), 0.60 eV for the S vacancy (2−), 0.67 eV for B on Se (2−, spin 1/2), 1.22 eV for the S vacancy (3−, spin 1/2), 0.86 eV for B on S (2−, spin 1/2), 2.21 eV for Cu on Se (3−), 2.08 eV for Cu on Se (2−, spin 1/2), 1.12 eV for the Se vacancy (−, spin 1/2), 1.25 eV for B on S (−), 1.25 eV for B on Se (−), 3.80 eV for Cu on S (3−), 1.30 eV for the S vacancy (−, spin 1/2), 2.81 eV for Cu on S (2−, spin 1/2), 1.81 eV for Cu on Se (−), 3.79 eV for interstitial S (2−), 2.03 eV for Cu on S (−), 4.57 eV for interstitial Se (2−), 4.36 eV for interstitial S (−, spin 1/2) and 5.01 eV for interstitial Se (−, spin 1/2). Where a defect costs more at a greater charge, by these energies it never takes that charge with the Fermi level in the gap. Around the Cu vacancy (−), its 3 nearest S (at first 2.25 to 2.28 Å away) move about 0.05 Å inwards, and its nearest Se (at first 2.38 Å away) moves about 0.15 Å inwards.", "S on Cu (3+), S on Cu (2+), Se on Cu (3+), Se on Cu (2+), Se on B (3+), Se on B (2+), Cu on S (3+), Cu on S (2+), Cu on Se (3+), Cu on Se (2+), B on S (3+), B on S (2+), B on Se (3+) and B on Se (2+) are left out, since each doesn't hold that charge here, and takes electrons from the valence band or from distant atoms. Whether a defect holds a charge was tested only in PBEsol or r²SCAN, so a state that is left out might be held with the Fermi level between r²SCAN's band edge and HSE06's. The p-type limit lies beyond r²SCAN's own band edge, so such a state could pin the Fermi level sooner. A hole or an electron in a wide orbital that is made of a band's own states is taken to move with that band's edge from r²SCAN to HSE06. The formation energies above include that change, which is 1.34 eV for S on B (3+), 1.34 eV for S on B (2+, spin 1/2), 1.34 eV for B on S (+), 1.34 eV for B on Se (+), 0.67 eV for the B vacancy (2−, spin 1/2), 0.17 eV for Cu on S (3−) and 0.08 eV for Cu on S (2−, spin 1/2)."]}, "run_times": {"this_property": ["Our DFT code, r²SCAN single point (8 atoms, 75 k-points): 9 s on 4 vCPUs (AMD EPYC).", "Our DFT code, HSE06 single point with band energies (8 atoms, 75 k-points, bands at 3 k-points): 45 s on 16 vCPUs (AMD EPYC).", "Our DFT code, r²SCAN single point with band energies (8 atoms, 180 k-points, bands at 4 k-points): 15 s on 4 vCPUs (AMD EPYC).", "Our DFT code, r²SCAN DFPT Γ-point phonons, permittivity and Born charges with their ground state (8 atoms, 128 k-points, further k-points of its own for the field's response): 28 s on 16 vCPUs (AMD EPYC).", "pydefect, finite-size charge corrections, 147 runs: 2 to 5 s each on 4 vCPUs, summing to 6.6 min.", "Its runs, timed or not, include those on the perfect crystal, and any on an element, but not those behind its hull of competing phases."]}}